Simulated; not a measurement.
{"formula": "Tm2Au2In", "space_group": "P4/mbm", "property": "relaxed structure and formation energy", "method": {"name": "r²SCAN", "program": "our DFT code", "known_error": "On compounds of trivalent lanthanides with 4f in the core in our tests, it missed measured volumes by 1.5% and five formation enthalpies by 0.1 eV per atom on average. Its competing phases and elements may have used any of our builds. Put on one zero, their energies agreed within 0.13 meV per atom in nine of ten, but about one magnetic run in fifty ended in another state."}, "notes": ["The values with spin–orbit coupling rest on a further run, with no atom moved. All the others leave it out. The coupling's change in the states at the Fermi level is from a coarse mesh of k-points, which in our tests left it up to 0.06 per eV per atom off.", "The hull is built from a list of measured and predicted phases of these elements, in the same method. Most of those were relaxed by a learned potential and then loosely by DFT, which in a few left the potential's cell as it was.", "The states at the Fermi level are averaged over about 0.1 eV.", "The relaxed crystal is itself among the listed phases, one from the Materials Project.", "Tm is calculated as trivalent, with its 4f electrons held in the core, so their moment and levels are left out. Its PAW file is pslibrary's, regenerated with an added f projector that was set by agreement with VASP.", "Holding 4f in the core leaves false steps in formation energy from one lanthanide to the next. The energy above the hull mostly cancels these steps. A frozen 4f shell overstates the lanthanides' contraction.", "Its values with spin–orbit coupling are our DFT code's without it, plus the changes that VASP finds in r²SCAN, since our DFT code can't add it with our PAW files that hold 4f electrons in the core."], "structure": {"cell": {"a": 7.839, "c": 3.638}, "sites": [["Tm", "4g", 0.1678, 0.6678, 0], ["Au", "4h", 0.3704, 0.8704, 0.5], ["In", "2b", 0, 0, 0.5]], "relaxed_in": "r²SCAN", "before_relaxation": {"source": "a calculated one from the Materials Project", "space_group": "P4_2/mnm", "cell": {"a": 7.679, "c": 7.355}, "sites": [["Tm", "4f", 0.1593, 0.1593, 0], ["Tm", "4g", 0.3226, 0.6774, 0], ["Au", "8j", 0.3697, 0.3697, 0.2311], ["In", "4d", 0, 0.5, 0.25]]}}, "values": {"formation_energy_eV_per_atom": -0.937, "energy_above_hull_meV_per_atom": 0, "band_gap_eV": 0.0, "states_at_fermi_level_per_eV_per_atom": 0.5, "unenhanced_sommerfeld_coefficient_mJ_per_K2_per_mol_of_atoms": 1.19, "density_g_per_cm3": 12.58, "volume_Å3_per_atom": 22.35, "magnetic_order_without_4f_moments": "none", "formation_energy_with_spin_orbit_eV_per_atom": -0.941, "band_gap_with_spin_orbit_eV": 0.0, "states_at_fermi_level_with_spin_orbit_per_eV_per_atom": 0.53, "dimensions_of_bonding": 3, "is_polar": false, "nearest_neighbours_Å": {"Au–Au": 2.87, "Tm–Au": 2.89, "Au–In": 3.08}, "neighbours": {"Tm": "6 Au (2 at 2.89 and 4 at 2.97 Å), 4 In at 3.44 Å and 3 Tm (2 at 3.64 and 1 at 3.72 Å)", "Au": "1 Au at 2.87 Å, 6 Tm (2 at 2.89 and 4 at 2.97 Å) and 2 In at 3.08 Å", "In": "4 Au at 3.08 Å, 8 Tm at 3.44 Å and 2 In at 3.64 Å"}, "lowest_mixture_of_other_formulas": [{"formula": "TmAuIn", "space_group": "P-62m", "share_of_atoms": 0.6, "formation_energy_eV_per_atom": -0.859, "structure_is_from": "the Materials Project"}, {"formula": "TmAu", "space_group": "Cmcm", "share_of_atoms": 0.4, "formation_energy_eV_per_atom": -1.006, "structure_is_from": "the Materials Project"}], "energy_above_that_mixture_meV_per_atom": -19}, "notes_on_the_results": {"notes": ["DFT reaches this structure both by itself and after a learned potential has taken the relaxation's first steps. No distortion of lower symmetry was looked for, except any that an order of spins or orbitals brings, so the crystal may be unstable against one.", "The crystal's relaxation began in space group P4_2/mnm with 20 atoms in the primitive cell, and ended within 0.03 Å of the higher symmetry of space group P4/mbm.", "The formation energy is relative to hcp Tm (taken without spin, though weak 5d moments would lower that metal by about 25 meV per atom in r²SCAN with 4f frozen), fcc Au and tetragonal In.", "Another structure of this formula, one from the Materials Project in space group P4_2/mnm, lies 2 meV per atom above the crystal, which counts as a tie, and has nearly the same volume.", "No lower state came from starting with parallel or opposed spins."]}, "run_times": {"relaxation_and_ground_state": ["The learned potential PET-OMat, first guess at the structure, which DFT may not use (20 atoms): 10 s on 4 vCPUs (AMD EPYC).", "Our DFT code, r²SCAN single point, 12 runs: from 11 s (10 atoms, 192 k-points, light settings) to 34 s (20 atoms, 24 k-points, spin-polarised) on 4 vCPUs (AMD EPYC), summing to 4.4 min.", "Our DFT code, r²SCAN single point, 11 runs (20 atoms, spin-polarised, light settings): from 12 s to 31 s (both of those: 5×5×5 k-mesh) on 16 vCPUs (AMD EPYC), summing to 3.3 min.", "Our DFT code, r²SCAN relaxation, 4 runs: from 8 s (20 atoms, 36 k-points, 4 steps) to 26 s (20 atoms, 200 k-points, 4 steps) on 16 vCPUs (AMD EPYC), summing to 70 s.", "Our DFT code, r²SCAN relaxation (10 atoms, 160 k-points, 5 steps): 23 s on 4 vCPUs (AMD EPYC).", "Our DFT code, r²SCAN single point with band energies (10 atoms, 192 k-points, bands at 119 k-points): 10 s on 16 vCPUs (AMD EPYC)."]}}